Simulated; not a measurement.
{"material": "amorphous Hf₀.₉Ti₀.₁O₂ on 4H-SiC", "family": "amorphous insulators on GaN and silicon carbide", "design": {"channel": "4H-SiC", "host": "Hf", "guest": "Ti", "share": 0.1, "nitrogen": 0}, "what": "one cell of amorphous Hf₀.₉Ti₀.₁O₂", "formula": "Hf30Ti3O66", "method": "Quenched from the melt with the learned potential PET-MAD, which also gave the vibrations, and relaxed with its cell in r²SCAN (our DFT code). The gap with vibrations is from one snapshot, so its difference from the gap at rest is noisy. A gap is at Γ. It passes over one filled level for every 20 anions, and up to as many empty ones that are spread over fewer than ten atoms. The optical permittivity is from r²SCAN in VASP.", "check_against_measurements": {"summary": "Barriers for holes were compared with 18 photoemission values from three groups, mostly of simple oxides on GaN. A change of insulator within one group's values was 0.63 eV off, against 1.03 eV for predicting no change, but among the metal oxides alone it was hardly better than predicting no change. Barriers for electrons failed the same check (1.6 eV off, no better than no change), and oxynitrides, the interface's own dipole and the other properties are unchecked.", "properties": {"barrier for holes": {"bar": "missed, with an error in a change of 0.63 eV, where 0.5 was allowed and predicting no change gives 1.03", "least_change_taken_as_resolved": "0.65 eV"}}, "failed": {"barrier for electrons": "an error in a change of 1.63 eV, against a bar of 0.50 and 1.60 for predicting no change"}}, "known_limit": "Against 12 measured cases on GaN and SiC, ten of this method's conduction edges were within about 0.8 eV, as often high as low. MgO's was about 3 eV too low, and that of an oxide of Al and Ti 1.5 eV too high. So a change in the barrier for electrons between insulators was no better than predicting none.", "caveats": ["By our own rule, a cell is partly crystallised if its cations' strongest Bragg peak is over half a perfect crystal's. Glassy ones have 0.15 to 0.4 of it, and some lie between.", "The hybrid's gaps of these glasses can miss those of real films by about 2 eV either way. Silica's is 9.9 eV against a measured 8.9 (Afanas'ev and Stesmans, 2000), and MgO's barriers on GaN are 2.3 eV for holes and 0.1 for electrons, against a measured 1.2 and 2.8 (Supardan and colleagues, 2019)."], "quench_ps": 14.7, "partly_crystallised": false, "density_g_cm3": 8.749, "optical_permittivity_zz": 4.365, "gap_ev": {"r2scan": 4.011, "hse06": 5.357, "dielectric_dependent_pbe0": 5.914, "dielectric_dependent_pbe0_with_vibrations": 5.772}, "cations": {"Hf": {"anions_around": 6.733, "median_bond_angstrom": 2.109}, "Ti": {"anions_around": 5.667, "median_bond_angstrom": 1.922}}, "largest_force_left_ev_angstrom": 0.031, "structure_from_learned_potential": {"lattice_angstrom": [[10.785, 0.0, 0.0], [0.0, 10.785, 0.0], [0.0, 0.0, 10.785]], "sites_fractional": [["O", 0.5412, 0.096, 0.9837], ["Hf", 0.2294, 0.1703, 0.6623], ["Hf", 0.5238, 0.0975, 0.1778], ["Hf", 0.734, 0.0412, 0.9891], ["O", 0.0517, 0.1591, 0.7637], ["O", 0.4169, 0.3513, 0.0095], ["O", 0.7716, 0.0563, 0.8026], ["Hf", 0.9192, 0.5756, 0.322], ["Hf", 0.0051, 0.8414, 0.9894], ["Ti", 0.2721, 0.9032, 0.7645], ["O", 0.9662, 0.2472, 0.5394], ["O", 0.0789, 0.949, 0.3774], ["Hf", 0.4455, 0.6731, 0.7057], ["Hf", 0.438, 0.5359, 0.0273], ["O", 0.8297, 0.4343, 0.2261], ["O", 0.5782, 0.2856, 0.7944], ["O", 0.8761, 0.8368, 0.842], ["O", 0.6658, 0.454, 0.4886], ["Hf", 0.5649, 0.3309, 0.6079], ["O", 0.2846, 0.843, 0.3116], ["Hf", 0.0723, 0.1894, 0.9495], ["Hf", 0.2326, 0.6675, 0.2193], ["O", 0.421, 0.2455, 0.2209], ["O", 0.0654, 0.5667, 0.1995], ["O", 0.0317, 0.6561, 0.9188], ["O", 0.7408, 0.9137, 0.3697], ["O", 0.2502, 0.1958, 0.9975], ["O", 0.3755, 0.9769, 0.1229], ["O", 0.0883, 0.0124, 0.0289], ["Hf", 0.7136, 0.5452, 0.108], ["O", 0.3339, 0.5393, 0.6192], ["O", 0.619, 0.9365, 0.1498], ["Hf", 0.7533, 0.8059, 0.206], ["O", 0.8384, 0.345, 0.7242], ["O", 0.6228, 0.7261, 0.7415], ["O", 0.6162, 0.513, 0.9465], ["O", 0.4041, 0.8189, 0.8513], ["Hf", 0.4897, 0.8464, 0.0246], ["O", 0.0507, 0.3176, 0.1086], ["O", 0.8332, 0.4357, 0.9857], ["O", 0.3623, 0.5832, 0.3396], ["O", 0.1631, 0.3673, 0.6061], ["Hf", 0.0719, 0.2455, 0.3787], ["O", 0.8515, 0.917, 0.0817], ["O", 0.1221, 0.849, 0.8235], ["O", 0.0761, 0.5649, 0.6843], ["Hf", 0.6589, 0.0351, 0.49], ["O", 0.8478, 0.0288, 0.5512], ["O", 0.4468, 0.3855, 0.4523], ["Hf", 0.2045, 0.8416, 0.4815], ["O", 0.6972, 0.1721, 0.1442], ["O", 0.1927, 0.1499, 0.2434], ["Hf", 0.5451, 0.5395, 0.3706], ["O", 0.3198, 0.7867, 0.6301], ["O", 0.8859, 0.1678, 0.9899], ["O", 0.1564, 0.6607, 0.4118], ["O", 0.8634, 0.6601, 0.1075], ["O", 0.3066, 0.3061, 0.7766], ["O", 0.2365, 0.3557, 0.3349], ["Hf", 0.0069, 0.5095, 0.0261], ["O", 0.1269, 0.8011, 0.1294], ["O", 0.2142, 0.9834, 0.6169], ["O", 0.8268, 0.5769, 0.7572], ["O", 0.6406, 0.892, 0.9094], ["O", 0.0343, 0.4362, 0.4128], ["Hf", 0.265, 0.3146, 0.1381], ["Hf", 0.4321, 0.2137, 0.8851], ["Hf", 0.1964, 0.9702, 0.1949], ["Ti", 0.7295, 0.453, 0.8261], ["O", 0.3776, 0.7087, 0.0923], ["Hf", 0.8659, 0.1627, 0.6799], ["O", 0.6077, 0.9463, 0.6341], ["O", 0.3235, 0.0665, 0.803], ["Hf", 0.2401, 0.5005, 0.4618], ["O", 0.5422, 0.6649, 0.52], ["Hf", 0.9734, 0.722, 0.7309], ["O", 0.6207, 0.7151, 0.0884], ["Hf", 0.7096, 0.6198, 0.5946], ["O", 0.2088, 0.1614, 0.4763], ["O", 0.711, 0.6323, 0.303], ["Hf", 0.2227, 0.4691, 0.768], ["O", 0.9132, 0.7621, 0.3186], ["O", 0.8794, 0.5711, 0.512], ["O", 0.6039, 0.4977, 0.7055], ["O", 0.5153, 0.0861, 0.3719], ["O", 0.9271, 0.1758, 0.2919], ["O", 0.547, 0.4898, 0.1855], ["Hf", 0.9706, 0.4299, 0.5992], ["O", 0.0948, 0.4007, 0.8931], ["O", 0.2643, 0.5027, 0.1062], ["O", 0.6925, 0.2029, 0.5695], ["Hf", 0.9192, 0.8839, 0.4582], ["Hf", 0.3713, 0.2203, 0.4045], ["Hf", 0.861, 0.2636, 0.1531], ["O", 0.3651, 0.5691, 0.8508], ["O", 0.8154, 0.7847, 0.6133], ["O", 0.4192, 0.1987, 0.5884], ["O", 0.0438, 0.8045, 0.5761], ["Ti", 0.7115, 0.8749, 0.7534]]}, "structure_after_r2scan": {"lattice_angstrom": [[10.497, -0.138, -0.006], [-0.138, 11.012, 0.059], [-0.006, 0.059, 10.763]], "sites_fractional": [["O", 0.5415, 0.1003, 0.9827], ["Hf", 0.2336, 0.1689, 0.6604], ["Hf", 0.5187, 0.0942, 0.1799], ["Hf", 0.7331, 0.0429, 0.9909], ["O", 0.0555, 0.157, 0.7646], ["O", 0.4169, 0.3602, 0.0055], ["O", 0.7824, 0.0455, 0.8044], ["Hf", 0.9218, 0.582, 0.3274], ["Hf", 0.9943, 0.8276, 0.996], ["Ti", 0.2722, 0.907, 0.7643], ["O", 0.9588, 0.2547, 0.5393], ["O", 0.0797, 0.9479, 0.3773], ["Hf", 0.4439, 0.678, 0.7029], ["Hf", 0.4386, 0.5421, 0.028], ["O", 0.8311, 0.4421, 0.2277], ["O", 0.5983, 0.2932, 0.8062], ["O", 0.8705, 0.8188, 0.844], ["O", 0.6685, 0.4494, 0.491], ["Hf", 0.5628, 0.3297, 0.6076], ["O", 0.2875, 0.8425, 0.3113], ["Hf", 0.0714, 0.1762, 0.9514], ["Hf", 0.2305, 0.6725, 0.2201], ["O", 0.4282, 0.2482, 0.2172], ["O", 0.0628, 0.5706, 0.1975], ["O", 0.0354, 0.6502, 0.9196], ["O", 0.7326, 0.9126, 0.3734], ["O", 0.2562, 0.1962, 0.996], ["O", 0.3692, 0.9762, 0.1199], ["O", 0.0829, 0.0092, 0.0318], ["Hf", 0.7227, 0.5542, 0.1052], ["O", 0.3343, 0.5465, 0.613], ["O", 0.6148, 0.938, 0.1485], ["Hf", 0.7474, 0.8098, 0.208], ["O", 0.8415, 0.338, 0.7313], ["O", 0.6252, 0.7197, 0.7472], ["O", 0.6205, 0.5157, 0.947], ["O", 0.4013, 0.821, 0.8501], ["Hf", 0.4833, 0.8474, 0.0254], ["O", 0.0567, 0.3131, 0.1075], ["O", 0.8426, 0.4377, 0.9917], ["O", 0.3615, 0.5809, 0.3346], ["O", 0.163, 0.3666, 0.6069], ["Hf", 0.0648, 0.2541, 0.3807], ["O", 0.848, 0.9208, 0.0822], ["O", 0.1202, 0.8485, 0.8257], ["O", 0.084, 0.5631, 0.6853], ["Hf", 0.6524, 0.0327, 0.4933], ["O", 0.8477, 0.0303, 0.549], ["O", 0.4421, 0.384, 0.4535], ["Hf", 0.2068, 0.8417, 0.482], ["O", 0.6955, 0.1712, 0.1476], ["O", 0.2014, 0.1493, 0.2467], ["Hf", 0.5465, 0.5361, 0.37], ["O", 0.3206, 0.792, 0.6295], ["O", 0.8817, 0.1752, 0.9889], ["O", 0.153, 0.6608, 0.411], ["O", 0.8622, 0.684, 0.0999], ["O", 0.3343, 0.3098, 0.7588], ["O", 0.2341, 0.357, 0.3298], ["Hf", 0.0306, 0.4998, 0.0214], ["O", 0.1224, 0.8029, 0.134], ["O", 0.2207, 0.986, 0.6132], ["O", 0.8339, 0.563, 0.748], ["O", 0.6369, 0.8944, 0.9105], ["O", 0.0345, 0.4408, 0.417], ["Hf", 0.2667, 0.3163, 0.1363], ["Hf", 0.4306, 0.2174, 0.8923], ["Hf", 0.1883, 0.9706, 0.2006], ["Ti", 0.7174, 0.4365, 0.8285], ["O", 0.3687, 0.7081, 0.0875], ["Hf", 0.8645, 0.1628, 0.6789], ["O", 0.6043, 0.9392, 0.636], ["O", 0.3231, 0.07, 0.8055], ["Hf", 0.2357, 0.5004, 0.4592], ["O", 0.5452, 0.6605, 0.5174], ["Hf", 0.9778, 0.7137, 0.7328], ["O", 0.612, 0.7164, 0.0891], ["Hf", 0.7121, 0.617, 0.5998], ["O", 0.1994, 0.1661, 0.4774], ["O", 0.7132, 0.6316, 0.3], ["Hf", 0.2339, 0.4631, 0.7622], ["O", 0.9101, 0.7656, 0.3222], ["O", 0.8832, 0.5759, 0.5141], ["O", 0.5987, 0.4931, 0.706], ["O", 0.5074, 0.0816, 0.3709], ["O", 0.9215, 0.1854, 0.2875], ["O", 0.5481, 0.4932, 0.183], ["Hf", 0.9652, 0.4339, 0.6072], ["O", 0.1081, 0.3938, 0.8887], ["O", 0.2542, 0.5015, 0.0968], ["O", 0.6874, 0.1985, 0.575], ["Hf", 0.9137, 0.8825, 0.4634], ["Hf", 0.3666, 0.2189, 0.3979], ["Hf", 0.8549, 0.2747, 0.1487], ["O", 0.3694, 0.5722, 0.8482], ["O", 0.8146, 0.7835, 0.6139], ["O", 0.4226, 0.1904, 0.5798], ["O", 0.0454, 0.8028, 0.5778], ["Ti", 0.7128, 0.8709, 0.7579]]}, "run_times": ["r²SCAN and HSE06 on the channel's crystal in our DFT code (8 atoms): 8 s on 16 vCPUs (Intel Xeon).", "melt, quench and vibrations of the glass with PET-MAD, 6 runs (99 atoms): 1,401 to 1,451 s each on 4 vCPUs (AMD EPYC).", "r²SCAN relaxation of the glass in our DFT code, 6 runs (99 atoms): 182 to 562 s each on 16 vCPUs (AMD EPYC).", "levels of the glass in our DFT code, once with HSE06 and twice with dielectric-dependent PBE0, 6 runs (99 atoms): 435 to 839 s each on 16 vCPUs (AMD EPYC, Intel Xeon).", "melt and quench of the insulator on the channel with PET-MAD, 10 runs (273 atoms): 812 to 2,491 s each on 16 vCPUs (AMD EPYC, Intel Xeon).", "r²SCAN relaxation of the stack in our DFT code, 10 runs (369 atoms): 227 to 455 s each on 16 vCPUs (AMD EPYC, Intel Xeon)."]}